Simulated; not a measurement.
{"formula": "Ca3Ag2Al7", "space_group": "R-3m", "property": "surface energy and work function", "of": {"face": "(1 0 -1 1)", "termination": "half a plane of Ca, with Al at 0.36 Å beneath it as cut"}, "method": {"name": "r²SCAN on a slab", "program": "dft", "known_error": "In our r²SCAN tests, work functions were 0.2 eV too low on average and up to 0.7 (37 faces of 16 crystals), and five elements' mean surface energies within 21% of measurement; compounds' are untested."}, "notes": ["The surface stress is rough: in our test on one face of a metal, it went from 0.8 to 1.9 N/m with the mesh and the thickness.", "The cut leaves half of one plane on each side, and a face that ends in a whole plane can have very different values.", "The cut breaks 27.6 Ca–Al (3.25 to 3.55 Å), 7.9 Al–Al (2.76 Å), 5.9 Ca–Ag (3.23 Å), 5.9 Ca–Ca (3.46 to 3.83 Å), 3.9 Ag–Al (2.75 Å) and 2.0 Ag–Ag (3.24 Å) bonds per nm², for the two new faces together.", "The slab is bare and stoichiometric. A learned potential (PET-OMat) chose its cut and starting positions, from which r²SCAN relaxed it. A reconstruction may have been missed, and no other thickness was tried."], "values": {"surface_energy_J_per_m2": 1.0, "work_function_eV": 3.06, "tensile_surface_stress_averaged_over_directions_N_per_m": 0.9, "outer_atoms_move_out_from_slab_middle_A": {"Ca": -0.33}}, "structure": {"cell": {"a": 5.602, "c": 26.724}, "sites": [["Ca", "3a", 0, 0, 0], ["Ca", "6c", 0, 0, 0.1435], ["Ag", "6c", 0, 0, 0.3355], ["Al", "3b", 0, 0, 0.5], ["Al", "18h", 0.1693, 0.8307, 0.4151]], "relaxed_in": "r²SCAN", "starting_structure": "a measured one from the Crystallography Open Database", "slab": {"atoms": 72, "thickness_A": 14.3, "surface_cell": {"a": 9.48, "b": 11.2, "gamma": 72.8}}}, "ground_state": {"method": "r²SCAN", "program": "dft", "energy_above_hull_meV_per_atom": 0, "magnetic_order": "none"}, "notes_on_the_results": {"notes": ["Another cut of this face gives 1.01 J/m², as the mean of its two sides."]}, "run_times": {"this_property": ["The learned potential PET-OMat, first guess at the structure, which DFT may not use (12 atoms): 8 s on 4 vCPUs (Intel Xeon).", "The learned potential PET-OMat, screening and relaxations of candidate slabs, 3 runs (at most 112 atoms): from 65 s (1 face) to 5.3 min (12 faces) on 16 vCPUs (AMD EPYC), summing to 7.8 min.", "r²SCAN relaxation in a fixed cell, 5 runs (cell with vacuum): from 21 s (24 atoms, 49 k-points, 4 steps) to 83 s (36 atoms, 28 k-points, 4 steps) on 16 vCPUs, summing to 4.8 min.", "r²SCAN single point, 10 runs: from 23 s (12 atoms, 800 k-points) to 2.0 min (48 atoms, 60 k-points, cell with vacuum) on 16 vCPUs, summing to 11 min.", "Together these used 6.2 vCPU-hours.", "These runs were for 5 cuts of its faces together."]}}